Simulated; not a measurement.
{"formula": "Rb2CuScBr6", "space_group": "Fm-3m", "property": "band gap", "method": {"name": "HSE06, without phonons or spin–orbit coupling, but for the values that name the coupling", "program": "dft", "known_error": "In our tests on 80 compounds of Cu or Ag, HSE06 missed the measured gap by 0.35 eV on average, and was usually too narrow."}, "notes": ["The remaining notes are on the crystal's structure and ground state.", "r²SCAN binds monovalent Cu in halides too weakly against divalent Cu and the metal, by 0.3 to 0.5 eV for each Cu atom in our tests against measurement. So it makes the real CuCl, CuBr and CuI unstable, and halides with less Cu too stable."], "structure": {"cell": {"a": 10.541}, "sites": [["Rb", "8c", 0.25, 0.25, 0.25], ["Cu", "4a", 0, 0, 0], ["Sc", "4b", 0.5, 0.5, 0.5], ["Br", "24e", 0.2495, 0, 0]], "relaxed_in": "r²SCAN+rVV10", "starting_structure": "a calculated one from the Open Quantum Materials Database"}, "values": {"band_gap_eV": 3.5, "gap_type": "indirect", "valence_top_at": "L", "conduction_bottom_at": "X", "least_direct_gap_eV": 3.58, "least_direct_gap_at": "L", "band_gap_with_spin_orbit_eV": 3.47}, "ground_state": {"method": "r²SCAN+rVV10", "program": "dft", "energy_above_hull_meV_per_atom": 36, "band_gap_eV": 2.03, "magnetic_order": "none"}, "notes_on_the_results": {"notes": ["The gap with spin–orbit coupling is HSE06's, less the 0.03 eV that the coupling takes from the gap in r²SCAN on this structure."]}, "run_times": {"this_property": ["HSE06 single point with band energies (10 atoms, 3×3×3 k-mesh, bands at 3 k-points): 12 s on 16 vCPUs (Intel Xeon).", "r²SCAN single point, 2 runs (10 atoms): 7 s (3×3×3 k-mesh) and 10 s (5×5×5 k-mesh) on 4 vCPUs (Intel Xeon).", "r²SCAN single point with band energies, 2 runs (10 atoms, 3×3×3 k-mesh): 4 s (bands at 5 k-points) and 12 s (bands at 21 k-points) on 4 vCPUs (Intel Xeon).", "r²SCAN+SOC single point with band energies (10 atoms, 3×3×3 k-mesh, with a search for the band edges over many further k-points): 5 s on 16 vCPUs (Intel Xeon).", "Together these used 6.7 vCPU-minutes.", "Of these, the runs added for a study of the band edges with spin–orbit coupling (methods run: r²SCAN, r²SCAN+SOC) used 3.5 vCPU-minutes.", "A calculation may also rest on runs that weren't added for it."]}}